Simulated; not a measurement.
{"formula": "C3H10NI", "space_group": "P2_1/m", "property": "refractive index and optical absorption", "method": {"name": "r²SCAN+rVV10 by independent particles, moved to HSE06's gap, without excitons, local fields, phonons or spin–orbit coupling", "program": "dft", "known_error": "In our tests on three crystals of molecules or rare-gas atoms the refractive index was 6 to 9% too high, partly because their relaxed cells are denser than the measured ones."}, "notes": ["If p, d or f levels of I form a band edge, spin–orbit coupling mixes them, which can shrink the spread between polarisations.", "The onsets rest on HSE06's gap, which is too narrow in such crystals, and leave out excitons, which lower a real edge and so take back much of that error, or reverse it. In our two tests, that gap lay 0.3 and 0.4 eV above the measured edge of absorption.", "The remaining notes are on the crystal's structure and ground state.", "In a crystal of molecules, the gap in r²SCAN+rVV10 was typically 35 to 45% narrower than by G₀W₀ in our tests.", "With spin–orbit coupling a gap in r²SCAN+rVV10 is usually too narrow, so it needn't be nearer the real one than the gap without."], "caution": "Some of these results are doubtful; see the notes after them.", "structure": {"cell": {"a": 5.461, "b": 8.118, "c": 6.973, "beta": 103.44}, "sites": [["C", "2e", 0.217, 0.25, 0.1285], ["C", "4f", 0.0967, 0.5988, 0.7387], ["H", "2e", 0.0921, 0.25, -0.0181], ["H", "2e", 0.1859, 0.25, 0.4149], ["H", "4f", 0.027, -0.0082, 0.2819], ["H", "4f", 0.205, 0.6035, 0.6259], ["H", "4f", 0.223, 0.5968, 0.8849], ["H", "4f", 0.3336, 0.1396, 0.1503], ["N", "2e", 0.0604, 0.25, 0.2767], ["I", "2e", 0.5389, 0.25, 0.7025]], "relaxed_in": "r²SCAN+rVV10", "starting_structure": "a measured one from the Crystallography Open Database"}, "values": {"refractive_index_at_long_wavelengths": 1.7, "electronic_permittivity": 2.91, "refractive_index_at_589_nm": 1.73, "refractive_index_at_589_nm_by_polarisation": {"at 37° from c": 1.72, "along b": 1.72, "at 50° from a": 1.77}, "birefringence_at_long_wavelengths": 0.045, "birefringence_at_589_nm": 0.049, "abbe_number": 34, "onset_of_direct_absorption_at_1_per_μm_eV": 5.78, "onset_above_band_gap_eV": 0.0, "onset_of_direct_absorption_at_10_per_μm_eV": 6.09, "direct_absorption_at_589_nm_per_μm": 0, "efficiency_of_an_ideal_solar_cell_0.5_μm_thick_by_direct_absorption_percent": 0.0}, "ground_state": {"method": "r²SCAN+rVV10", "program": "dft", "energy_above_hull_meV_per_atom": 84, "magnetic_order": "none"}, "notes_on_the_results": {"notes": ["Every transition is moved up by 0.65 eV, which makes the least direct gap 5.78 eV, as in HSE06. That is also its band gap.", "The transition across r²SCAN+rVV10's least direct gap, at Γ, is allowed: its Kane energy 2|p|²/m is 1.75 eV, as a mean over polarisations. Another strong transition lies only 0.11 eV higher, and isn't counted.", "Some polarisation reaches 1 per μm at 5.78 eV, and at 6.06 eV all of them do, a spread of 0.28 eV. The first polarisation lies along b and the last at 51° from c, 90° apart.", "Up to 13 eV, the mean ε₂, smoothed by 0.1 eV, has peaks of 4.2 at 7.2 eV, 4.1 at 8.4 eV and 2.5 at 12.5 eV.", "Spin–orbit coupling, which is left out, narrows the least direct gap by 0.26 eV, and may move the onsets by as much."]}, "run_times": {"this_property": ["HSE06 single point with band energies (30 atoms, 20 k-points, bands at 7 k-points): 15 s on 16 vCPUs (AMD EPYC).", "r²SCAN+rVV10 single point with independent-particle optics (30 atoms, 60 k-points, 117 bands, k·p interpolation between the k-points): 45 s on 16 vCPUs (AMD EPYC).", "r²SCAN+rVV10 single point with independent-particle optics (30 atoms, 60 k-points, 1 k-point for the optics, 50 empty bands): 19 s on 16 vCPUs (Intel Xeon).", "Together these used 21 vCPU-minutes."]}}